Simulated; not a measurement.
{"formula": "IrAl", "space_group": "Pm-3m", "property": "pair of antisites", "of": {"defect": "Al and Ir on each other's sites", "charge": 0}, "method": {"name": "r²SCAN supercell, relaxed in a fixed cell", "program": "dft", "known_error": "It wasn't checked against measurement; in seven tests a larger cell changed it by up to 0.34 eV, and may change it by more where the two atoms aren't neighbours or leave their sites."}, "notes": ["Two nearby atoms of unlike elements, from among Al and Ir, were exchanged in a supercell of 64 atoms that repeats every 10.4 Å, and all atoms were relaxed in the fixed cell.", "The values leave out spin–orbit coupling."], "values": {"energy_to_exchange_two_nearby_atoms_eV": 4.1}, "structure": {"cell": {"a": 2.993}, "sites": [["Ir", "1a", 0, 0, 0], ["Al", "1b", 0.5, 0.5, 0.5]], "relaxed_in": "r²SCAN", "starting_structure": "a calculated one from the Materials Project"}, "ground_state": {"method": "r²SCAN", "program": "dft", "energy_above_hull_meV_per_atom": 0, "magnetic_order": "none"}, "notes_on_the_results": {"notes": ["The pair is Al–Ir (2.59 Å), whose exchange takes 4.10 eV.", "The mean distance to the atoms that were nearest to each site goes from 2.59 to 2.73 Å with Ir on Al's site and from 2.59 to 2.58 Å with Al on Ir's site. One Ir atom moves by 0.6 Å.", "A learned potential (PET-OMat) gave DFT its first guess, and found no other low minimum by pushing the atoms around this pair, leaving aside any in which it goes back."]}, "run_times": {"this_property": ["The learned potential PET-OMat, relaxations of a supercell with an antisite pair (64 atoms, 1 defect position): 19 s on 16 vCPUs (Intel Xeon).", "r²SCAN relaxation in a fixed cell, 2 runs (64 atoms, 3×3×3 k-mesh, 4 steps): 84 to 87 s each on 16 vCPUs (AMD EPYC).", "r²SCAN single point, 3 runs (64 atoms): from 68 s (3×3×3 k-mesh, spin-polarised) to 1.9 min (6×6×6 k-mesh) on 16 vCPUs (AMD EPYC), summing to 4.4 min.", "r²SCAN single point, 2 runs (2 atoms): 1 s (864 k-points) and 3 s (6,912 k-points) on 4 vCPUs (Intel Xeon).", "Together these used 2.0 vCPU-hours.", "Its runs, timed or not, include those on the perfect crystal."]}}